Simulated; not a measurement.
{"material": "amorphous SiO₂/largely crystalline HfO₂ with an oxide layer of 75% V and 25% Ta", "family": "dipole layers between amorphous silica and largely crystalline hafnia", "design": {"dopant": "Ta", "codopant": "V", "share": 75}, "added_cations_1e14_per_cm2": {"Ta": 1.81, "V": 5.44}, "method": "Learned potentials made this structure. NEP89 quenched the two films, and PET-MAD relaxed them, and then, with every mass set to 25 u, melted the middle of the stack at 5000 K, held it at 3200 K for 4.5 ps, cooled it to 1400 K in 9 ps and then to 100 K, and relaxed it. r²SCAN at 500 eV (PAW, Γ point, dipole correction) then relaxed it for up to 12 steps, towards 0.12 eV/Å. Atoms tagged 0 stayed where the potentials put them, and those tagged 2 moved as one body. The undoped stacks' and crystalline oxides' values were calculated beforehand in the DFT code, with the same PAW files. A threshold shift is the vacuum step of a blank, which is the same stack with a layer of HfO₂, less this stack's.", "check_against_measurements": "This method missed its check: for six elements, differences between mean shifts were 0.32 V off, where 0.25 was allowed and predicting no change gives 0.44. That supports a large change's direction, and not its size. The other quantities are unchecked. No measured shift was compared for V.", "limits": "There is no silicon channel, gate metal or fixed charge, and the layer was put at the interface by hand. The potentials have no explicit long-range electrostatics. PET-MAD's energies favour large dipoles more than r²SCAN's do, so it probably exaggerates differences between layers. The slab's free faces can set its gap. The melt's height is fixed by an assumed volume for each oxide, which the added thickness mostly repeats.", "note": "This is one small glass. Its step scatters from glass to glass by 0.6 to 1.2 V, depending on the layer, so only the mean of many is a prediction. A state's shares are as the DFT code divides it among the atoms, and another division would give other shares.", "zero_of_the_shifts": "The blank only adds HfO₂ to HfO₂, which should shift nothing, yet its vacuum step lies 0.26 ± 0.05 V from that of the stack with no layer, for an unknown cause. So the zero of these shifts is unsure by about that much, and those from the blank were mostly more negative than the measured ones.", "threshold_shift_of_all_cells_V": {"mean": -0.383, "standard_error": 0.068, "cells": 124, "mean_from_the_stack_with_no_layer": -0.123}, "r2SCAN": {"vacuum_step_hafnia_less_silica_eV": -0.91, "slab_gap_eV": 1.514, "highest_filled_state_shares": {"O": 0.96, "Si": 0.0, "Hf": 0.04, "V": 0.0, "Ta": 0.0}, "lowest_empty_state_shares": {"O": 0.2, "Si": 0.0, "Hf": 0.03, "V": 0.77, "Ta": 0.0}, "threshold_shift_V": -0.715, "largest_force_left_eV_per_angstrom": 0.089, "dopants": {"Ta": {"effective_coordination_number": 5.71, "oxygen_bond_angstrom": 1.976, "share_of_its_oxygens_on_Si": 0.08, "share_of_its_oxygens_on_Hf": 0.75}, "V": {"effective_coordination_number": 3.81, "oxygen_bond_angstrom": 1.731, "share_of_its_oxygens_on_Si": 0.0, "share_of_its_oxygens_on_Hf": 0.85}}, "Si_O_Si_bridges": 47, "oxygens_on_one_Si": 2, "O_O_bonds": 0}, "structure_from_the_learned_potentials": {"cell_angstrom": [10.5, 10.5, 30.0], "elements": "O Si O O O O O O O O O O O Si Si Si O O Si Si O O O O Si Si O Si Si O Si O Si O O O O Si O Si Si O O O Si O O O O O Si O O O O O O O Si O Si O Si O O Si Si Si Si O O O O Hf O O O Hf O O O Hf O O Hf O O Hf Hf O O Hf O O O O Hf O O O O Hf Hf O Hf O Hf Hf O Hf O O O Hf O O Hf O O Hf O O O Hf Hf O Hf O O O O Hf Hf O O Hf O O O O O Hf O O O O O O O O O O O O O O O V O V O V O Ta Ta O V V V O O O", "tags": "1001100011101111001100100000111001101100011111010110100111100001110011001211212221112211222111111221212222212112122211212211211122122112211122211111111111111111111111111111", "positions_angstrom": [[7.58, 8.931, 11.988], [8.002, 7.991, 5.964], [7.133, 3.147, 7.335], [7.897, 6.548, 9.391], [2.02, 6.311, 10.761], [8.863, 3.274, 5.427], [6.727, 7.056, 5.577], [1.797, 2.548, 8.414], [9.594, 7.009, 11.974], [3.915, 5.46, 12.363], [1.309, 6.058, 13.224], [3.029, 1.208, 6.5], [10.171, 9.59, 12.262], [6.309, 9.928, 11.685], [9.886, 2.763, 11.856], [2.58, 6.423, 12.288], [7.755, 9.486, 5.302], [6.931, 1.698, 5.078], [4.641, 4.562, 11.185], [3.376, 9.273, 11.89], [6.109, 5.636, 7.71], [7.339, 0.576, 7.438], [0.729, 4.436, 9.449], [2.779, 5.827, 8.316], [5.842, 5.8, 6.123], [6.678, 1.872, 8.205], [9.803, 2.257, 7.883], [6.895, 0.259, 5.88], [4.783, 9.051, 9.356], [9.358, 5.537, 14.08], [10.264, 5.74, 12.777], [10.271, 7.116, 8.095], [10.006, 3.238, 6.564], [2.22, 10.44, 11.915], [5.55, 3.296, 11.673], [5.298, 10.439, 5.882], [5.711, 5.456, 10.359], [6.856, 2.358, 11.354], [10.113, 4.796, 7.01], [2.876, 5.554, 6.716], [8.895, 7.682, 8.754], [7.027, 2.151, 9.746], [8.27, 2.882, 11.954], [5.955, 9.915, 10.088], [9.135, 8.531, 11.585], [3.18, 4.633, 20.754], [8.03, 8.326, 7.549], [3.379, 4.133, 10.233], [1.516, 6.285, 6.131], [2.202, 8.62, 17.457], [0.811, 0.142, 12.736], [4.183, 9.732, 8.048], [6.687, 0.934, 12.089], [0.881, 2.665, 5.915], [4.234, 6.1, 5.992], [9.262, 8.682, 9.964], [2.915, 7.952, 12.7], [3.528, 8.86, 10.34], [2.196, 5.134, 9.663], [3.01, 3.944, 6.522], [10.464, 6.344, 6.671], [6.355, 4.455, 5.308], [4.367, 0.51, 7.085], [10.382, 4.287, 12.043], [10.31, 2.194, 10.39], [6.308, 6.313, 9.144], [2.219, 2.569, 6.834], [7.271, 3.165, 5.722], [0.356, 2.873, 9.061], [5.453, 7.656, 9.01], [9.401, 7.14, 5.665], [5.075, 1.674, 7.988], [5.407, 6.065, 19.572], [9.008, 10.005, 24.494], [3.721, 7.316, 21.259], [5.872, 9.78, 16.747], [5.507, 8.542, 23.101], [9.8, 5.088, 15.897], [2.008, 0.765, 22.914], [2.008, 3.29, 23.102], [7.258, 0.799, 24.87], [7.124, 6.1, 17.581], [0.355, 7.372, 21.302], [9.779, 6.349, 19.031], [7.257, 7.423, 23.39], [3.756, 6.049, 24.862], [7.85, 7.813, 18.675], [4.498, 0.756, 16.954], [2.008, 10.007, 24.495], [3.759, 8.857, 24.922], [9.006, 0.759, 22.911], [1.985, 6.283, 20.797], [8.291, 9.761, 20.418], [10.092, 0.87, 18.713], [5.209, 4.316, 14.667], [7.219, 7.227, 21.277], [8.953, 1.189, 20.603], [3.758, 0.799, 24.865], [2.008, 8.54, 23.103], [2.495, 0.805, 17.397], [5.508, 6.016, 22.909], [9.057, 7.898, 20.516], [3.758, 2.174, 23.395], [9.008, 3.285, 23.106], [5.508, 4.758, 24.491], [7.255, 3.609, 24.92], [3.756, 7.426, 23.392], [1.977, 2.926, 20.73], [7.257, 8.857, 24.917], [4.036, 4.568, 18.847], [2.509, 3.055, 18.815], [0.259, 3.606, 24.92], [0.8, 3.892, 15.456], [5.509, 10.008, 24.494], [9.009, 8.536, 23.102], [0.255, 6.047, 24.87], [6.81, 9.709, 18.591], [7.786, 4.927, 19.074], [9.011, 6.009, 22.91], [1.796, 2.907, 16.8], [2.002, 6.014, 22.912], [3.758, 3.608, 24.92], [3.248, 4.511, 16.881], [7.247, 3.092, 18.113], [0.257, 7.42, 23.396], [4.908, 0.387, 18.914], [5.48, 1.502, 20.524], [0.513, 1.28, 16.172], [0.258, 8.856, 24.922], [7.257, 6.05, 24.862], [2.653, 6.28, 18.761], [2.007, 4.758, 24.494], [7.256, 2.172, 23.396], [10.352, 8.711, 19.124], [0.597, 4.612, 20.497], [0.258, 2.171, 23.394], [5.508, 3.291, 23.1], [3.658, 9.794, 15.644], [8.592, 6.858, 16.41], [0.283, 1.953, 21.227], [5.51, 0.765, 22.913], [9.008, 4.757, 24.494], [0.256, 0.797, 24.866], [0.613, 6.692, 16.685], [3.366, 7.097, 15.828], [5.451, 3.141, 19.42], [5.553, 7.333, 17.193], [0.12, 4.135, 17.863], [8.506, 1.878, 16.86], [0.142, 1.638, 12.789], [3.677, 1.985, 21.246], [4.879, 9.635, 12.43], [8.056, 4.392, 16.625], [5.649, 4.621, 17.422], [5.819, 2.282, 16.695], [8.474, 9.722, 17.309], [3.519, 2.322, 15.736], [4.939, 8.29, 15.9], [5.748, 7.936, 14.612], [4.736, 3.69, 16.014], [7.259, 1.996, 21.346], [9.782, 4.58, 19.27], [7.263, 1.136, 19.049], [1.752, 10.144, 16.045], [9.65, 8.066, 17.549], [5.591, 8.677, 19.935], [5.49, 7.234, 20.758], [9.599, 0.686, 17.15], [2.297, 6.998, 17.128], [1.348, 10.279, 14.228], [0.059, 9.314, 16.36], [8.966, 3.01, 19.519]]}, "structure_after_r2SCAN": {"cell_angstrom": [10.5, 10.5, 30.0], "elements": "O Si O O O O O O O O O O O Si Si Si O O Si Si O O O O Si Si O Si Si O Si O Si O O O O Si O Si Si O O O Si O O O O O Si O O O O O O O Si O Si O Si O O Si Si Si Si O O O O Hf O O O Hf O O O Hf O O Hf O O Hf Hf O O Hf O O O O Hf O O O O Hf Hf O Hf O Hf Hf O Hf O O O Hf O O Hf O O Hf O O O Hf Hf O Hf O O O O Hf Hf O O Hf O O O O O Hf O O O O O O O O O O O O O O O V O V O V O Ta Ta O V V V O O O", "tags": "1001100011101111001100100000111001101100011111010110100111100001110011001211212221112211222111111221212222212112122211212211211122122112211122211111111111111111111111111111", "positions_angstrom": [[7.551, 8.865, 12.004], [8.002, 7.991, 5.964], [7.133, 3.147, 7.335], [7.85, 6.584, 9.394], [2.027, 6.276, 10.781], [8.863, 3.274, 5.427], [6.727, 7.056, 5.577], [1.797, 2.548, 8.414], [9.546, 6.944, 12.091], [3.898, 5.376, 12.374], [1.3, 5.989, 13.274], [3.029, 1.208, 6.5], [10.131, 9.516, 12.332], [6.281, 9.863, 11.709], [9.857, 2.723, 11.909], [2.563, 6.342, 12.317], [7.755, 9.486, 5.302], [6.931, 1.698, 5.078], [4.633, 4.509, 11.182], [3.348, 9.235, 11.996], [6.109, 5.636, 7.71], [7.339, 0.576, 7.438], [0.726, 4.432, 9.465], [2.779, 5.827, 8.316], [5.842, 5.8, 6.123], [6.678, 1.872, 8.205], [9.803, 2.257, 7.883], [6.895, 0.259, 5.88], [4.702, 9.046, 9.396], [9.343, 5.587, 14.295], [10.219, 5.704, 12.947], [10.271, 7.116, 8.095], [10.006, 3.238, 6.564], [2.193, 10.366, 12.259], [5.526, 3.232, 11.68], [5.298, 10.439, 5.882], [5.72, 5.384, 10.356], [6.831, 2.297, 11.358], [10.113, 4.796, 7.01], [2.876, 5.554, 6.716], [8.895, 7.682, 8.754], [7.019, 2.116, 9.751], [8.238, 2.82, 11.962], [5.911, 9.863, 10.119], [9.112, 8.454, 11.636], [2.686, 4.545, 21.129], [8.03, 8.326, 7.549], [3.376, 4.103, 10.213], [1.516, 6.285, 6.131], [1.732, 8.598, 17.81], [0.709, 0.068, 12.926], [4.183, 9.732, 8.048], [6.661, 0.874, 12.094], [0.881, 2.665, 5.915], [4.234, 6.1, 5.992], [9.281, 8.617, 10.017], [2.931, 7.86, 12.721], [3.436, 8.999, 10.398], [2.202, 5.12, 9.661], [3.01, 3.944, 6.522], [10.464, 6.344, 6.671], [6.355, 4.455, 5.308], [4.367, 0.51, 7.085], [10.295, 4.244, 12.216], [10.334, 2.219, 10.432], [6.263, 6.307, 9.156], [2.219, 2.569, 6.834], [7.271, 3.165, 5.722], [0.354, 2.869, 9.072], [5.312, 7.601, 9.108], [9.401, 7.14, 5.665], [5.075, 1.674, 7.988], [4.927, 5.982, 19.966], [8.507, 9.898, 24.875], [3.229, 7.227, 21.637], [5.421, 9.703, 17.124], [5.006, 8.434, 23.482], [9.412, 5.06, 16.166], [1.507, 0.657, 23.295], [1.507, 3.182, 23.484], [6.757, 0.691, 25.251], [6.707, 6.009, 17.899], [-0.144, 7.277, 21.673], [9.329, 6.281, 19.398], [6.756, 7.315, 23.772], [3.255, 5.942, 25.243], [7.39, 7.732, 19.01], [4.047, 0.679, 17.326], [1.507, 9.899, 24.877], [3.258, 8.75, 25.303], [8.505, 0.651, 23.292], [1.49, 6.193, 21.177], [7.824, 9.675, 20.757], [9.632, 0.783, 19.048], [4.756, 4.258, 15.041], [6.73, 7.155, 21.65], [8.471, 1.125, 20.963], [3.257, 0.692, 25.247], [1.507, 8.432, 23.484], [2.04, 0.744, 17.729], [5.007, 5.908, 23.29], [8.568, 7.798, 20.869], [3.256, 2.067, 23.776], [8.506, 3.177, 23.487], [5.007, 4.651, 24.872], [6.754, 3.501, 25.302], [3.255, 7.318, 23.774], [1.489, 2.834, 21.112], [6.756, 8.749, 25.298], [3.586, 4.485, 19.247], [2.029, 2.971, 19.199], [-0.242, 3.498, 25.302], [0.407, 3.843, 15.817], [5.008, 9.9, 24.875], [8.508, 8.428, 23.484], [-0.246, 5.94, 25.252], [6.363, 9.637, 18.975], [7.348, 4.849, 19.414], [8.51, 5.901, 23.291], [1.369, 2.851, 17.178], [1.501, 5.906, 23.293], [3.257, 3.501, 25.301], [2.833, 4.424, 17.28], [6.815, 3.016, 18.456], [-0.244, 7.312, 23.777], [4.457, 0.319, 19.273], [4.994, 1.438, 20.896], [0.069, 1.231, 16.493], [-0.243, 8.748, 25.303], [6.756, 5.942, 25.243], [2.189, 6.233, 19.138], [1.506, 4.65, 24.875], [6.756, 2.064, 23.777], [9.872, 8.637, 19.475], [0.108, 4.518, 20.858], [-0.243, 2.063, 23.776], [5.006, 3.184, 23.481], [3.217, 9.726, 16.009], [8.172, 6.794, 16.74], [-0.213, 1.867, 21.605], [5.009, 0.658, 23.295], [8.507, 4.649, 24.875], [-0.246, 0.689, 25.247], [0.176, 6.655, 17.035], [2.927, 7.035, 16.232], [4.991, 3.068, 19.787], [5.142, 7.235, 17.495], [-0.314, 4.099, 18.198], [8.049, 1.803, 17.201], [0.076, 1.576, 12.839], [3.194, 1.904, 21.62], [4.874, 9.564, 12.491], [7.656, 4.33, 16.928], [5.225, 4.539, 17.788], [5.375, 2.203, 17.052], [8.017, 9.659, 17.66], [3.082, 2.267, 16.086], [4.499, 8.242, 16.259], [5.276, 7.957, 14.933], [4.298, 3.603, 16.389], [6.773, 1.909, 21.715], [9.328, 4.515, 19.597], [6.804, 1.071, 19.415], [1.296, 10.107, 16.346], [9.202, 8.019, 17.889], [5.112, 8.59, 20.294], [4.995, 7.161, 21.143], [9.153, 0.617, 17.48], [1.85, 6.972, 17.521], [0.979, 10.231, 14.498], [-0.394, 9.285, 16.692], [8.523, 2.925, 19.85]]}, "run_times": ["melt and quench of 2 cells with the learned potential PET-MAD, 64 runs (172 atoms): 4,335 to 5,712 s each on 4 vCPUs (AMD EPYC).", "r²SCAN relaxation, 128 runs (172 atoms): 114 to 1,247 s each on 16 vCPUs (AMD EPYC, Intel Xeon).", "HSE06 single point, 4 runs (172 atoms): 740 to 2,369 s each on 16 vCPUs (AMD EPYC, Intel Xeon)."]}